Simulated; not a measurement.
{"formula": "Pt6Ag5", "space_group": "C2/m", "property": "plasma frequency and Fermi velocity", "method": {"name": "r²SCAN", "program": "The DFT code and BoltzTraP2 26.3.1", "known_error": "In our tests on 28 metals, its plasma frequencies missed the measured ones by 13% in the median and were mostly too high, most of all in the magnets Fe and FeSn, at 1.7 and 2.6 times the measured."}, "notes": ["BoltzTraP2 interpolated the bands from 2492 irreducible k-points. The sums over the Fermi surface are at 300 K, without spin–orbit coupling. The plasma frequency is Drude's, unscreened. All electrons are taken to have one mean free path λ, which isn't calculated. Correlations that make electrons heavier are left out."], "values": {"plasma_frequency_eV": 4.38, "rms_fermi_velocity_1e5_m_per_s": 4.35, "resistivity_times_mean_free_path_1e-16_ohm_m2": 13.2, "lowest_plasma_frequency_eV": 3.0, "highest_plasma_frequency_eV": 5.94, "resistivity_times_mean_free_path_along_best_axis_1e-16_ohm_m2": 7.61, "resistivity_times_mean_free_path_along_worst_axis_1e-16_ohm_m2": 24.5}, "structure": {"cell": {"a": 14.903, "b": 2.789, "c": 8.51, "beta": 93.91}, "sites": [["Pt", "4i", 0.1875, 0, 0.901], ["Pt", "4i", 0.2731, 0, 0.3735], ["Pt", "4i", 0.4466, 0, 0.2647], ["Ag", "2a", 0, 0, 0], ["Ag", "4i", 0.0855, 0, 0.4482], ["Ag", "4i", 0.3652, 0, 0.82]], "relaxed_in": "r²SCAN", "starting_structure": "a calculated one from the Alexandria database"}, "ground_state": {"method": "r²SCAN", "program": "dft", "energy_above_hull_meV_per_atom": 38, "magnetic_order": "none"}, "notes_on_the_results": {"notes": ["The plasma frequency is 5.94 eV along b, 3.62 at 27° from the normal to the ab plane and 3.00 at 2° from [10−1], with a root mean square of 4.38. On their own k-mesh, these sums have 0.62 states per eV and atom at the Fermi level.", "The resistivity times λ is 7.61 × 10⁻¹⁶ Ω m² along b, 17.9 at 10° from the normal to the ab plane and 24.5 at 10° from a, with a harmonic mean of 13.2."]}, "run_times": {"this_property": ["r²SCAN single point with band energies, 11 runs (11 atoms, 270 k-points): from 20 s (bands at 623 k-points) to 46 s (bands at 320 k-points) on 16 vCPUs, summing to 6.2 min.", "BoltzTraP2, band interpolation and Boltzmann transport, 4 runs (11 atoms): from 9 s (12 bands, 138 irreducible k-points) to 53 s (13 bands, 2,492 irreducible k-points) on 4 vCPUs (AMD EPYC), summing to 88 s.", "Together these used 1.7 vCPU-hours."]}}